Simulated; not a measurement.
{"formula": "ZrPd15Sn4", "space_group": "P4/mmm", "property": "relaxed structure and formation energy", "method": {"name": "r²SCAN", "program": "dft", "known_error": "On alloys and other crystals with few anions or none in our tests, it missed measured formation enthalpies by 0.05 eV per atom and volumes by 1.5% on average. Its competing phases and elements may have used any of our builds. Put on one zero, their energies agreed within 0.13 meV per atom in nine of ten, but about one magnetic run in fifty ended in another state."}, "notes": ["A learned potential took the relaxation's first steps, and DFT finished it. No distortion of lower symmetry was looked for, except any that an order of spins or orbitals brings, so the crystal may be unstable against one.", "The values with spin–orbit coupling rest on a further run, with no atom moved. All the others leave it out.", "The hull is built from a list of measured and predicted phases of these elements, in the same method. Most of those were relaxed by a learned potential and then loosely by DFT, which in a few left the potential's cell as it was.", "In our tests the cohesive energies of 22 transition metals missed by 0.4 eV per atom on average, and a compound carries its elements' errors in proportion.", "The states at the Fermi level are averaged over about 0.1 eV.", "A label such as Pd1 counts that element's sites, in the structure's order.", "The formation energy is relative to ω-Zr (lower in r²SCAN than its usual form), fcc Pd (ferromagnetic in r²SCAN, unlike the real metal; the moments lower that metal by about 10 meV per Pd atom) and grey Sn.", "Our list of phases has no other structure of this formula, so none was compared.", "r²SCAN puts grey tin, the reference for Sn, about 0.1 eV per atom too far below white tin, the metal (against the real difference in Mehl et al., arXiv:2010.07168). So a metal's formation energy can be about 0.1 eV too high for each Sn atom, as our fit to measured intermetallics also finds, with a wide scatter. That changes its energy above the hull only where elemental Sn is a competing phase."], "structure": {"cell": {"a": 4.003, "c": 19.994}, "sites": [["Zr", "1a", 0, 0, 0], ["Pd", "1c", 0.5, 0.5, 0], ["Pd", "2e", 0, 0.5, 0.5], ["Pd", "2h", 0.5, 0.5, 0.1992], ["Pd", "2h", 0.5, 0.5, 0.3995], ["Pd", "4i", 0, 0.5, 0.0987], ["Pd", "4i", 0, 0.5, 0.2997], ["Sn", "2g", 0, 0, 0.2014], ["Sn", "2g", 0, 0, 0.4006]], "relaxed_in": "r²SCAN", "before_relaxation": {"source": "a calculated one from the Alexandria database", "space_group": "P4/mmm", "cell": {"a": 4.038, "c": 20.21}, "sites": [["Zr", "1a", 0, 0, 0], ["Pd", "1c", 0.5, 0.5, 0], ["Pd", "2e", 0, 0.5, 0.5], ["Pd", "2h", 0.5, 0.5, 0.1994], ["Pd", "2h", 0.5, 0.5, 0.3995], ["Pd", "4i", 0, 0.5, 0.0988], ["Pd", "4i", 0, 0.5, 0.2997], ["Sn", "2g", 0, 0, 0.2011], ["Sn", "2g", 0, 0, 0.4006]]}}, "values": {"formation_energy_eV_per_atom": -0.575, "energy_above_hull_meV_per_atom": 0, "cohesive_energy_eV_per_atom": 4.59, "band_gap_eV": 0.0, "states_at_fermi_level_per_eV_per_atom": 0.2, "unenhanced_sommerfeld_coefficient_mJ_per_K2_per_mol_of_atoms": 0.46, "density_g_per_cm3": 11.21, "volume_Å3_per_atom": 16.02, "magnetic_order": "none", "formation_energy_with_spin_orbit_eV_per_atom": -0.57, "band_gap_with_spin_orbit_eV": 0.0, "states_at_fermi_level_with_spin_orbit_per_eV_per_atom": 0.2, "dimensions_of_bonding": 3, "is_polar": false, "nearest_neighbours_Å": {"Pd–Sn": 2.8, "Pd–Pd": 2.81, "Zr–Pd": 2.81}, "neighbours": {"Zr": "12 Pd (8 at 2.81 and 4 at 2.83 Å) [cuboctahedron]", "Pd1": "8 Pd at 2.81 Å and 4 Zr at 2.83 Å [cuboctahedron]", "Pd2, Pd3, Pd4 and Pd6": "4 Sn at 2.80 to 2.84 Å and 8 Pd at 2.83 to 2.84 Å [cuboctahedron]", "Pd5": "2 Zr at 2.81 Å, 8 Pd (2 at 2.81, 4 at 2.83 and 2 at 2.84 Å) and 2 Sn at 2.87 Å [cuboctahedron]", "Sn1 and Sn2": "12 Pd at 2.80 to 2.87 Å [cuboctahedron]"}, "shortest_distances_of_other_pairs_Å": {"Sn–Sn": 3.98}, "lowest_mixture_of_other_formulas": [{"formula": "ZrPd12Sn3", "space_group": "P4/mmm", "share_of_atoms": 0.8, "formation_energy_eV_per_atom": -0.592, "structure_is_from": "Alexandria"}, {"formula": "Pd3Sn", "space_group": "Pm-3m", "share_of_atoms": 0.2, "formation_energy_eV_per_atom": -0.5, "structure_is_from": "the Materials Project"}], "energy_above_that_mixture_meV_per_atom": -1}, "notes_on_the_results": {"notes": ["The relaxed crystal is itself among the listed phases, one from Alexandria.", "No lower state came from starting with parallel spins."]}, "run_times": {"relaxation_and_ground_state": ["The learned potential PET-MAD, first guess at the structure, which DFT may not use (20 atoms): 11 s on 4 vCPUs (Intel Xeon).", "r²SCAN single point, 4 runs (20 atoms): from 20 s to 46 s (both of those: 98 k-points, spin-polarised, light settings) on 4 vCPUs (Intel Xeon), summing to 2.0 min.", "r²SCAN single point (20 atoms, 676 k-points): 31 s on 16 vCPUs (Intel Xeon).", "r²SCAN relaxation (20 atoms, 128 k-points, 5 steps): 9 s on 16 vCPUs (AMD EPYC).", "r²SCAN single point with band energies (20 atoms, 144 k-points, bands at 96 k-points): 41 s on 16 vCPUs (Intel Xeon).", "r²SCAN single point with density of states (20 atoms, 50 k-points, 400-point k-mesh for the density of states): 15 s on 16 vCPUs (Intel Xeon).", "r²SCAN+SOC single point with density of states (20 atoms, 50 k-points, 400-point k-mesh for the density of states): 67 s on 16 vCPUs (Intel Xeon).", "Together these used 52 vCPU-minutes."]}}